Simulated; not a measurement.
{"series": "On α-AlF₃(01-12) at its sixfold site, a reagent hands one CH₃ to one Al atom, and leaves with one of the surface's halogen atoms", "what_changes": "the reagent", "about": "These values are gathered from the members' own records, and the series may have further members that aren't given here. A pair of members is compared in the methods that have both. The methods disagree on it if two put it in opposite orders, each by more than any stated margin, and it's otherwise too close to tell if one is within that margin. Signs are counted likewise. A percentage is null where the mean size is within the margin. Agreement between methods doesn't show that they're right.", "quantities": [{"quantity": "the barrier from the lowest earlier minimum on the surface to the saddle, in eV"}, {"quantity": "the largest rise on the whole way from the reactants to the products, any desorption included, in eV", "methods_and_checks": ["A model of a step in thermal atomic layer etching. Materials and reagents are varied systematically, so this pair needn't be a known or workable etch. A star marks what is bound to the surface. Each gas is the one written molecule, though some would condense or form dimers, as those of Al and Ga do strongly. Plane-wave PAW DFT on slabs in the DFT code, with no zero-point terms. A learned potential proposed the structures, r²SCAN+rVV10 converged them, and any other method is a single point on those. This sort missed our check against the temperatures at which chlorosilanes begin to exchange Cl for F on fluoride powders, which tests only an order. Over 14 cases, the path's highest point over the free reagent in r²SCAN+rVV10 put 16 of 22 like pairs (73%) in the measured order, where the mark was 75% and chance gives 50%. No other reagent or sort of surface was tested. Si(CH₃)₄, which doesn't react, lay above SiCl₄ on 5 of the 5 fluorides that have both values, where the mark was 5 of 6. No single step's measured barrier was found. RPBE has no dispersion term, so can put a state that dispersion binds, as it does a large adsorbed molecule, far too high. The methods' agreement is therefore also counted without it. A search with twice the effort and another seed led DFT to a highest saddle or a product over 0.1 eV lower in 8 of 28 repeated cases (by up to 1.19 eV), and to another sort of outcome in 3. On bare oxides alone, it found a lower one in 4 of 7. "], "members": [{"member": "Al(CH₃)₃", "note": "F* + Al(CH₃)₃ → CH₃* + AlF(CH₃)₂. Al goes to a terminal F of the same Al atom. The Al–F bond is already made at the path's start, and its forming may have a barrier. The barrier counts from a state in which one of the gas's ligands is also bonded to another metal atom than the reacting one, and so includes its release from there. In r²SCAN+rVV10 this path's own products lie 0.2 eV above the saddle. In r²SCAN+rVV10 it is the leaving molecule's desorption (with any later settling of the surface), after the exchange, from the most strongly bound state that a separate search found, into which no path was calculated. Along the path alone it's 2.04 eV. Its own record lists a doubt.", "r²SCAN+rVV10": 2.88, "HSE06-D3(BJ)": 2.71, "rev-vdW-DF2": 2.47, "RPBE": 1.53, "ωB97M-V": 2.78}, {"member": "AlCl(CH₃)₂", "note": "F* + AlCl(CH₃)₂ → CH₃* + AlFCl(CH₃). Al goes to a terminal F of the same Al atom. The Al–F bond is already made at the path's start, and its forming may have a barrier. In r²SCAN+rVV10 this path's own products lie 0.9 eV above the saddle. In r²SCAN+rVV10 another proposed path, which wasn't followed, has a saddle 1.2 eV lower. Its own record lists a doubt.", "r²SCAN+rVV10": 2.88, "HSE06-D3(BJ)": 2.73, "rev-vdW-DF2": 2.46, "RPBE": 1.53, "ωB97M-V": 2.79}, {"member": "B(CH₃)₃", "note": "F* + B(CH₃)₃ → CH₃* + BF(CH₃)₂. B goes to a terminal F of the same Al atom. The path starts after a move of one of the surface's F, whose barrier is unknown. In r²SCAN+rVV10 this path's own products lie 0.3 eV above the saddle. No path was converged up to one of its minima, so a higher saddle may lie there. Its path's highest saddle is another motion's. In r²SCAN+rVV10 it is the leaving molecule's desorption (with any later settling of the surface), after the exchange, from the most strongly bound state that a separate search found, into which no path was calculated. Along the path alone it's 1.36 eV. Its own record lists a doubt.", "r²SCAN+rVV10": 1.51, "HSE06-D3(BJ)": 1.29, "rev-vdW-DF2": 1.21, "RPBE": 1.32, "ωB97M-V": 1.46}, {"member": "Ga(CH₃)₃", "note": "F* + Ga(CH₃)₃ → CH₃* + GaF(CH₃)₂. Ga goes to a terminal F of the same Al atom. The path starts after a move of one of the surface's F, whose barrier is unknown. In r²SCAN+rVV10 this path's own products lie 0.9 eV above the saddle. No path was converged up to one of its minima, so a higher saddle may lie there. Its path's highest saddle is another motion's. In r²SCAN+rVV10 it is the leaving molecule's desorption (with any later settling of the surface), after the exchange, from the most strongly bound state that a separate search found, into which no path was calculated. Along the path alone it's 2.35 eV. Its own record lists a doubt.", "r²SCAN+rVV10": 2.9, "HSE06-D3(BJ)": 2.71, "rev-vdW-DF2": 2.5, "RPBE": 1.53, "ωB97M-V": 2.83}, {"member": "In(CH₃)₃", "note": "F* + In(CH₃)₃ → CH₃* + InF(CH₃)₂. In goes to a terminal F of the same Al atom. The In–F bond is already made at the path's start, and its forming may have a barrier. The barrier counts from a state in which one of the gas's ligands is also bonded to another metal atom than the reacting one, and so includes its release from there. In r²SCAN+rVV10 this path's own products lie 1.0 eV above the saddle. In r²SCAN+rVV10 it is the leaving molecule's desorption (with any later settling of the surface), after the exchange, from the most strongly bound state that a separate search found, into which no path was calculated. Along the path alone it's 2.68 eV. Its own record lists a doubt.", "r²SCAN+rVV10": 3.28, "HSE06-D3(BJ)": 3.11, "rev-vdW-DF2": 2.85, "RPBE": 1.86, "ωB97M-V": 3.21}, {"member": "Si(CH₃)₄", "note": "F* + Si(CH₃)₄ → CH₃* + SiF(CH₃)₃. Si goes to a bridging F of the same Al atom. In r²SCAN+rVV10 this path's own products lie 0.2 eV above the saddle. DFT also followed a path whose top lies 1.29 eV lower. In r²SCAN+rVV10 another proposed path, which wasn't followed, has a saddle 0.4 eV lower. Its path ends far above the lowest product."}, {"member": "Zn(CH₃)₂", "note": "F* + Zn(CH₃)₂ → CH₃* + ZnF(CH₃). Zn goes to a terminal F of the same Al atom. The Zn–F bond is already made at the path's start, and its forming may have a barrier. In r²SCAN+rVV10 another proposed path, which wasn't followed, has a saddle 0.9 eV lower. Its path's highest saddle is another motion's. In r²SCAN+rVV10 it is the leaving molecule's desorption (with any later settling of the surface), after the exchange, from the most strongly bound state that a separate search found, into which no path was calculated. Along the path alone it's 2.17 eV. Its own record lists a doubt.", "r²SCAN+rVV10": 2.62, "HSE06-D3(BJ)": 2.41, "rev-vdW-DF2": 2.14, "RPBE": 2.0, "ωB97M-V": 2.54}], "agreement": {"margin": 0.03, "all methods but RPBE": {"on_each_member's_sign": {"agree": 6, "disagree": 0}, "on_each_pair's_order": {"agree": 12, "disagree": 0, "too_close_to_tell": 3}}, "all methods": {"on_each_member's_sign": {"agree": 6, "disagree": 0}, "on_each_pair's_order": {"agree": 8, "disagree": 4, "too_close_to_tell": 3}}, "HSE06-D3(BJ) against r²SCAN+rVV10": {"on_each_member's_sign": {"agree": 6, "disagree": 0}, "on_each_pair's_order": {"agree": 12, "disagree": 0, "too_close_to_tell": 3}, "mean_difference": -0.185, "mean_absolute_difference_as_percent_of_the_mean_size": 6.9, "mean_absolute_difference_in_changes_between_members_as_percent_of_their_mean_size": 5.1}, "rev-vdW-DF2 against r²SCAN+rVV10": {"on_each_member's_sign": {"agree": 6, "disagree": 0}, "on_each_pair's_order": {"agree": 12, "disagree": 0, "too_close_to_tell": 3}, "mean_difference": -0.407, "mean_absolute_difference_as_percent_of_the_mean_size": 15.2, "mean_absolute_difference_in_changes_between_members_as_percent_of_their_mean_size": 10.3}, "ωB97M-V against r²SCAN+rVV10": {"on_each_member's_sign": {"agree": 6, "disagree": 0}, "on_each_pair's_order": {"agree": 12, "disagree": 0, "too_close_to_tell": 3}, "mean_difference": -0.0767, "mean_absolute_difference_as_percent_of_the_mean_size": 2.9, "mean_absolute_difference_in_changes_between_members_as_percent_of_their_mean_size": 3.3}, "RPBE against r²SCAN+rVV10": {"on_each_member's_sign": {"agree": 6, "disagree": 0}, "on_each_pair's_order": {"agree": 8, "disagree": 4, "too_close_to_tell": 3}, "mean_difference": -1.05, "mean_absolute_difference_as_percent_of_the_mean_size": 39.2, "mean_absolute_difference_in_changes_between_members_as_percent_of_their_mean_size": 86.7}}}, {"quantity": "the saddle's energy from the gas, in eV"}, {"quantity": "the adsorption energy, in eV", "methods_and_checks": ["A model of a step in thermal atomic layer etching. Materials and reagents are varied systematically, so this pair needn't be a known or workable etch. A star marks what is bound to the surface. Each gas is the one written molecule, though some would condense or form dimers, as those of Al and Ga do strongly. Plane-wave PAW DFT on slabs in the DFT code, with no zero-point terms. A learned potential proposed the structures, r²SCAN+rVV10 converged them, and any other method is a single point on those. This sort missed our check against the temperatures at which chlorosilanes begin to exchange Cl for F on fluoride powders, which tests only an order. Over 14 cases, the path's highest point over the free reagent in r²SCAN+rVV10 put 16 of 22 like pairs (73%) in the measured order, where the mark was 75% and chance gives 50%. No other reagent or sort of surface was tested. Si(CH₃)₄, which doesn't react, lay above SiCl₄ on 5 of the 5 fluorides that have both values, where the mark was 5 of 6. No single step's measured barrier was found. RPBE has no dispersion term, so can put a state that dispersion binds, as it does a large adsorbed molecule, far too high. The methods' agreement is therefore also counted without it. A search with twice the effort and another seed led DFT to a highest saddle or a product over 0.1 eV lower in 8 of 28 repeated cases (by up to 1.19 eV), and to another sort of outcome in 3. On bare oxides alone, it found a lower one in 4 of 7. "], "members": [{"member": "Al(CH₃)₃", "note": "F* + Al(CH₃)₃ → CH₃* + AlF(CH₃)₂. The gas is bound as an adduct, by its Al to the surface's F. Its own record lists a doubt.", "r²SCAN+rVV10": -1.93, "HSE06-D3(BJ)": -1.82, "rev-vdW-DF2": -1.62, "RPBE": -0.61, "ωB97M-V": -1.86}, {"member": "AlCl(CH₃)₂", "note": "F* + AlCl(CH₃)₂ → CH₃* + AlFCl(CH₃). The gas is bound as an adduct, by its Al to the surface's F. Its own record lists a doubt.", "r²SCAN+rVV10": -2.23, "HSE06-D3(BJ)": -2.14, "rev-vdW-DF2": -1.92, "RPBE": -1.01, "ωB97M-V": -2.17}, {"member": "B(CH₃)₃", "note": "F* + B(CH₃)₃ → CH₃* + BF(CH₃)₂. Its own record lists a doubt.", "r²SCAN+rVV10": -0.74, "HSE06-D3(BJ)": -0.63, "rev-vdW-DF2": -0.55, "RPBE": 0.25, "ωB97M-V": -0.71}, {"member": "Ga(CH₃)₃", "note": "F* + Ga(CH₃)₃ → CH₃* + GaF(CH₃)₂. The gas is bound as an adduct, by its Ga to the surface's F. Its own record lists a doubt.", "r²SCAN+rVV10": -1.49, "HSE06-D3(BJ)": -1.35, "rev-vdW-DF2": -1.21, "RPBE": -0.21, "ωB97M-V": -1.39}, {"member": "In(CH₃)₃", "note": "F* + In(CH₃)₃ → CH₃* + InF(CH₃)₂. The gas is bound as an adduct, by its In to the surface's F. A ligand has all but passed to the surface. Its own record lists a doubt.", "r²SCAN+rVV10": -1.88, "HSE06-D3(BJ)": -1.73, "rev-vdW-DF2": -1.58, "RPBE": -0.58, "ωB97M-V": -1.75}, {"member": "Si(CH₃)₄", "note": "F* + Si(CH₃)₄ → CH₃* + SiF(CH₃)₃. Its own record lists a doubt.", "r²SCAN+rVV10": -0.93, "HSE06-D3(BJ)": -0.89, "rev-vdW-DF2": -0.74, "RPBE": 0.12, "ωB97M-V": -0.89}, {"member": "Zn(CH₃)₂", "note": "F* + Zn(CH₃)₂ → CH₃* + ZnF(CH₃). The gas is bound as an adduct, by its Zn to the surface's F. Its own record lists a doubt.", "r²SCAN+rVV10": -1.17, "HSE06-D3(BJ)": -1.07, "rev-vdW-DF2": -0.86, "RPBE": -0.1, "ωB97M-V": -1.09}], "agreement": {"margin": 0.03, "all methods but RPBE": {"on_each_member's_sign": {"agree": 7, "disagree": 0}, "on_each_pair's_order": {"agree": 21, "disagree": 0}}, "all methods": {"on_each_member's_sign": {"agree": 5, "disagree": 2}, "on_each_pair's_order": {"agree": 20, "disagree": 0, "too_close_to_tell": 1}}, "HSE06-D3(BJ) against r²SCAN+rVV10": {"on_each_member's_sign": {"agree": 7, "disagree": 0}, "on_each_pair's_order": {"agree": 21, "disagree": 0}, "mean_difference": 0.106, "mean_absolute_difference_as_percent_of_the_mean_size": 7.1, "mean_absolute_difference_in_changes_between_members_as_percent_of_their_mean_size": 6.1}, "rev-vdW-DF2 against r²SCAN+rVV10": {"on_each_member's_sign": {"agree": 7, "disagree": 0}, "on_each_pair's_order": {"agree": 21, "disagree": 0}, "mean_difference": 0.27, "mean_absolute_difference_as_percent_of_the_mean_size": 18.2, "mean_absolute_difference_in_changes_between_members_as_percent_of_their_mean_size": 8.8}, "ωB97M-V against r²SCAN+rVV10": {"on_each_member's_sign": {"agree": 7, "disagree": 0}, "on_each_pair's_order": {"agree": 21, "disagree": 0}, "mean_difference": 0.0729, "mean_absolute_difference_as_percent_of_the_mean_size": 4.9, "mean_absolute_difference_in_changes_between_members_as_percent_of_their_mean_size": 6.1}, "RPBE against r²SCAN+rVV10": {"on_each_member's_sign": {"agree": 5, "disagree": 2}, "on_each_pair's_order": {"agree": 20, "disagree": 0, "too_close_to_tell": 1}, "mean_difference": 1.18, "mean_absolute_difference_as_percent_of_the_mean_size": 79.4, "mean_absolute_difference_in_changes_between_members_as_percent_of_their_mean_size": 23.7}}}, {"quantity": "the reaction energy, in eV", "methods_and_checks": ["A model of a step in thermal atomic layer etching. Materials and reagents are varied systematically, so this pair needn't be a known or workable etch. A star marks what is bound to the surface. Each gas is the one written molecule, though some would condense or form dimers, as those of Al and Ga do strongly. Plane-wave PAW DFT on slabs in the DFT code, with no zero-point terms. A learned potential proposed the structures, r²SCAN+rVV10 converged them, and any other method is a single point on those. This sort missed our check against the temperatures at which chlorosilanes begin to exchange Cl for F on fluoride powders, which tests only an order. Over 14 cases, the path's highest point over the free reagent in r²SCAN+rVV10 put 16 of 22 like pairs (73%) in the measured order, where the mark was 75% and chance gives 50%. No other reagent or sort of surface was tested. Si(CH₃)₄, which doesn't react, lay above SiCl₄ on 5 of the 5 fluorides that have both values, where the mark was 5 of 6. No single step's measured barrier was found. RPBE has no dispersion term, so can put a state that dispersion binds, as it does a large adsorbed molecule, far too high. The methods' agreement is therefore also counted without it. A search with twice the effort and another seed led DFT to a highest saddle or a product over 0.1 eV lower in 8 of 28 repeated cases (by up to 1.19 eV), and to another sort of outcome in 3. On bare oxides alone, it found a lower one in 4 of 7. "], "members": [{"member": "Al(CH₃)₃", "note": "F* + Al(CH₃)₃ → CH₃* + AlF(CH₃)₂. Its own record lists a doubt.", "r²SCAN+rVV10": -0.01, "HSE06-D3(BJ)": -0.04, "rev-vdW-DF2": -0.09, "RPBE": 0.0, "ωB97M-V": -0.06}, {"member": "AlCl(CH₃)₂", "note": "F* + AlCl(CH₃)₂ → CH₃* + AlFCl(CH₃). Its own record lists a doubt.", "r²SCAN+rVV10": 0.16, "HSE06-D3(BJ)": 0.13, "rev-vdW-DF2": 0.08, "RPBE": 0.16, "ωB97M-V": 0.11}, {"member": "B(CH₃)₃", "note": "F* + B(CH₃)₃ → CH₃* + BF(CH₃)₂. Its own record lists a doubt.", "r²SCAN+rVV10": 0.52, "HSE06-D3(BJ)": 0.45, "rev-vdW-DF2": 0.43, "RPBE": 0.49, "ωB97M-V": 0.46}, {"member": "Ga(CH₃)₃", "note": "F* + Ga(CH₃)₃ → CH₃* + GaF(CH₃)₂. Its own record lists a doubt.", "r²SCAN+rVV10": 0.75, "HSE06-D3(BJ)": 0.72, "rev-vdW-DF2": 0.65, "RPBE": 0.7, "ωB97M-V": 0.73}, {"member": "In(CH₃)₃", "note": "F* + In(CH₃)₃ → CH₃* + InF(CH₃)₂. Its own record lists a doubt.", "r²SCAN+rVV10": 0.79, "HSE06-D3(BJ)": 0.79, "rev-vdW-DF2": 0.67, "RPBE": 0.72, "ωB97M-V": 0.81}, {"member": "Si(CH₃)₄", "note": "F* + Si(CH₃)₄ → CH₃* + SiF(CH₃)₃. The surface after is in the lowest form that was found with the ligand on that atom, and not the path's own. Its own record lists a doubt.", "r²SCAN+rVV10": 0.47, "rev-vdW-DF2": 0.42, "RPBE": 0.48, "HSE06-D3(BJ)": 0.44, "ωB97M-V": 0.42}, {"member": "Zn(CH₃)₂", "note": "F* + Zn(CH₃)₂ → CH₃* + ZnF(CH₃). Its own record lists a doubt.", "r²SCAN+rVV10": 0.99, "HSE06-D3(BJ)": 0.93, "rev-vdW-DF2": 0.88, "RPBE": 0.93, "ωB97M-V": 0.96}], "agreement": {"margin": 0.03, "all methods but RPBE": {"on_each_member's_sign": {"agree": 6, "disagree": 0, "too_close_to_tell": 1}, "on_each_pair's_order": {"agree": 19, "disagree": 0, "too_close_to_tell": 2}}, "all methods": {"on_each_member's_sign": {"agree": 6, "disagree": 0, "too_close_to_tell": 1}, "on_each_pair's_order": {"agree": 19, "disagree": 0, "too_close_to_tell": 2}}, "HSE06-D3(BJ) against r²SCAN+rVV10": {"on_each_member's_sign": {"agree": 6, "disagree": 0, "too_close_to_tell": 1}, "on_each_pair's_order": {"agree": 20, "disagree": 0, "too_close_to_tell": 1}, "mean_difference": -0.0357, "mean_absolute_difference_as_percent_of_the_mean_size": 6.8, "mean_absolute_difference_in_changes_between_members_as_percent_of_their_mean_size": 5.9}, "rev-vdW-DF2 against r²SCAN+rVV10": {"on_each_member's_sign": {"agree": 6, "disagree": 0, "too_close_to_tell": 1}, "on_each_pair's_order": {"agree": 19, "disagree": 0, "too_close_to_tell": 2}, "mean_difference": -0.09, "mean_absolute_difference_as_percent_of_the_mean_size": 17.1, "mean_absolute_difference_in_changes_between_members_as_percent_of_their_mean_size": 6.4}, "ωB97M-V against r²SCAN+rVV10": {"on_each_member's_sign": {"agree": 6, "disagree": 0, "too_close_to_tell": 1}, "on_each_pair's_order": {"agree": 21, "disagree": 0}, "mean_difference": -0.0343, "mean_absolute_difference_as_percent_of_the_mean_size": 7.6, "mean_absolute_difference_in_changes_between_members_as_percent_of_their_mean_size": 7.0}, "RPBE against r²SCAN+rVV10": {"on_each_member's_sign": {"agree": 6, "disagree": 0, "too_close_to_tell": 1}, "on_each_pair's_order": {"agree": 19, "disagree": 0, "too_close_to_tell": 2}, "mean_difference": -0.0271, "mean_absolute_difference_as_percent_of_the_mean_size": 6.2, "mean_absolute_difference_in_changes_between_members_as_percent_of_their_mean_size": 9.5}}}]}